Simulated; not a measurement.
{"property": "migration barrier of a dopant or an impurity", "host": "GaAs", "host_structure": "zinc-blende", "guest": "Zr", "defect": "interstitial Zr", "charge": 1, "unpaired_electrons": 3, "choice_of_charge": "A rough first look in r²SCAN tried the charges +2, +1 and 0. This one was taken as the lowest of those over part of the gap. It needn't be the stable one at a given Fermi level.", "definition": "The highest point of the lowest path that was found on which the guest can travel without end in at least one direction, counted from the defect's lowest form (a form is a relaxed local minimum), at a fixed charge and spin. As for diffusion in equilibrium, the path needn't pass through that form, though a guest that starts there has to get out of it first. The guest may take a host atom's site while that atom stays beside it (within 3.3 Å for the lowest form, unless the path has a lower one, and about 4.7 Å on the way, or 0.3 Å more in the larger cell). It leaves out the energy to form the defect, and any trapping at others.", "method": "Plane-wave PAW DFT in our DFT code, on the host's r²SCAN lattice, with the supercell fixed and all atoms free. Forms were relaxed from many starts and joined by climbing-image elastic bands, in r²SCAN at 420 eV, in 64 sites with 2×2×2 k-points. The search then went on from its low forms and hops in 216 sites with one mean-value k-point. In all it took 157 relaxations and 91 bands in r²SCAN. r²SCAN's barrier is from single points on the deciding structures, at 520 eV with 2×2×2 k-points. HSE06's adds to each of those the change from r²SCAN to HSE06 in the 64-site cell, where both relaxed the forms and the bands. HSE06 had no search of its own. The number of unpaired electrons was held, and a path on which it changes could be lower. A charged cell has a uniform background, and no correction, which would nearly cancel in a barrier. There is no zero-point, thermal, spin–orbit or added dispersion term.", "known_errors": "Against measured barriers of interstitials, r²SCAN missed 13 in covalent semiconductors, mostly silicon, by 0.11 eV on average (at worst 0.75 too low); 5 of H, Li and He in TiO₂, SnO₂ and In₂O₃ by 0.42 eV on average (at worst 1.15 too low); and 10 loosely measured ones, most in nitrides, by 0.43 eV on average (at worst 1.15 too low). HSE06 did about as well. None was of a halogen or in HfO₂, ZrO₂ or Al₂O₃, and a measured barrier can include trapping or be along a harder direction. The search can miss a lower form or path. A second one, with other random starts and twice the effort, moved 3 of 97 barriers by over 0.1 eV. VASP, on the same structures, came within 0.02 eV of 18 r²SCAN barriers of closed-shell defects in hosts with a gap, on average, and 0.11 at worst.", "doubts": ["Some of these results are doubtful; see the notes after them."], "migration_barrier_eV": {"r2SCAN": 2.08, "HSE06": 2.23}, "r2SCAN_barrier_is_for_travel": "in all three dimensions", "directions": {"about": "These are r²SCAN's as relaxed, and those by extent count from form A. Directions and planes are in the conventional cell, and stand for their equivalents, which together may span more dimensions than one path does. All but the lowest had a lighter search, and so are upper bounds.", "r2SCAN_barriers_by_extent_of_travel_eV": {"in all three dimensions": 2.06}}, "path": {"about": "Structures and energies here are r²SCAN's as relaxed, before the final single points, and energies count from form A. A letter stands for all of a form's copies by symmetry, and a hop may be taken either way. Up to five of the lowest forms are listed, with those on the path. Other atoms than those named may lie well off their sites.", "forms": {"A": {"r2SCAN_energy_eV": 0.0, "is": "Zr between the sites. Nearest to the guest are 4 Ga at 2.67 to 2.68 Å and 6 As at 2.90 Å."}, "B": {"r2SCAN_energy_eV": 1.03, "is": "Zr between the sites. Nearest to the guest are 4 As at 2.63 to 2.71 Å, 3 Ga at 2.76 to 2.77 Å and 3 Ga at 3.18 Å."}, "C": {"r2SCAN_energy_eV": 1.1, "is": "Zr between the sites. Nearest to the guest are 4 As at 2.59 to 2.67 Å and 6 Ga at 2.68 to 3.20 Å."}, "D": {"r2SCAN_energy_eV": 1.16, "is": "Zr between the sites. Nearest to the guest are 4 As at 2.58 to 2.61 Å and 6 Ga at 2.96 to 2.98 Å."}, "E": {"r2SCAN_energy_eV": 1.87, "is": "Zr on a site of Ga, with a displaced Ga atom 2.8 Å from it. Nearest to the guest are 4 As at 2.60 to 2.68 Å and 1 Ga at 2.83 Å."}}, "hops": [{"hop": 1, "between": ["A", "C"], "largest_moves": "Zr by 2.3 Å", "r2SCAN_energies_along_it_eV": [0.0, 0.18, 1.23, 2.06, 1.77, 1.19, 1.03, 1.1], "is_the_highest": true, "its_moments_or_occupations_change_on_the_way": true}], "a_sequence_of_hops_that_repeats": [1, 1], "at_the_highest_saddle": "Nearest to the guest are 3 Ga at 2.59 to 2.73 Å and 3 As at 2.59 to 2.62 Å."}, "other_spins_with_energies_over_this_lowest_form": [{"unpaired_electrons": 1, "lowest_form_eV": {"r2SCAN": 0.26}, "top_of_its_path_eV": {"r2SCAN": 1.26}}], "r2SCAN_as_relaxed_by_sites_in_the_supercell_eV": {"64": 2.13, "216": 2.06, "64, for the larger cell's form and saddle": 2.13}, "structures": {"about": "The cells are the host's r²SCAN ones. The atoms are those within 4.5 Å of the guest, in Å from it, as r²SCAN relaxed them. The saddle needn't lie beside the lowest form.", "space_group": "F-43m (216)", "conventional_cell_ang": [[5.667, 0.0, 0.0], [0.0, 5.667, 0.0], [0.0, 0.0, 5.667]], "supercell_ang": [[0.0, 0.0, 17.001], [17.001, 0.0, 0.0], [0.0, 17.001, 0.0]], "lowest_form": ["Zr 0.00 0.00 0.00", "Ga 1.54 1.54 -1.54", "Ga 1.55 -1.55 1.55", "Ga -1.55 1.54 1.55", "Ga -1.55 -1.55 -1.55", "As 2.90 0.00 0.00", "As 0.00 0.00 -2.90", "As 0.00 2.90 0.00", "As 0.00 -2.90 0.00", "As 0.00 0.00 2.90", "As -2.90 0.00 0.00"], "highest_saddle": ["Zr 0.00 0.00 0.00", "Ga 0.89 2.27 -0.89", "As -0.92 0.52 -2.37", "As 2.37 0.52 0.92", "As -0.70 -2.43 0.70", "Ga -2.43 -0.94 -0.80", "Ga 0.80 -0.94 2.43", "As -0.68 3.40 0.68", "Ga -2.10 1.95 2.10", "As 2.08 -2.24 -2.08", "As -0.72 0.56 3.62", "As -3.62 0.56 0.72", "Ga 3.60 -0.88 -0.68", "Ga 0.68 -0.88 -3.60", "Ga 0.73 -3.80 -0.73"]}, "notes_on_the_results": {"doubts": ["If the spin changes on the way, to 1 unpaired electrons, the barrier in r²SCAN could be as low as 1.26 eV. The crossing between the spins wasn't calculated."]}, "warnings_in_any_run_including_those_set_aside": {"cutoff_below_recommended": "The cutoff of 420 eV is below the recommended 500 eV.", "changed_orbitals": "An atom's p, d or f electrons moved to other orbitals or atoms between two SCF runs.", "changed_spin": "The magnetic moment of an atom or the cell changed by 0.2 Bohr magnetons between two SCF runs.", "neb_electronic_states": "The barrier may be based on energies from two different electronic states.", "neb_end_point": "The last end point is at least 0.713 eV higher than another geometry on the same side of the energy maximum, so the barrier from this end point is underestimated.", "lost_moment": "An atom or the cell lost its initial magnetic moment.", "barrier_in_doubt": "The path is highest at an end point, so it has no barrier, to the accuracy of force_tolerance."}, "run_times": ["a first look at one charge, with several r²SCAN relaxations side by side, in our DFT code (65 atoms): 3,457 s on 16 vCPUs (AMD EPYC).", "a stretch of the search, which is many r²SCAN relaxations and elastic bands, in our DFT code, 20 runs (65 to 217 atoms): 1,328 to 9,104 s each on 32 vCPUs (AMD EPYC, Intel Xeon).", "r²SCAN single point, in our DFT code, 6 runs (65 atoms): 88 to 168 s each on 16 vCPUs (AMD EPYC).", "r²SCAN single point, at the higher cutoff and on the finer mesh, in our DFT code, 6 runs (217 atoms): 654 to 1,247 s each on 32 vCPUs (AMD EPYC).", "relaxations in r²SCAN and then in HSE06, in our DFT code, 2 runs (65 atoms): 732 to 889 s each on 16 vCPUs (AMD EPYC).", "elastic bands in r²SCAN and then in HSE06, with their ends' relaxations, in our DFT code, 6 runs (65 atoms): 1,762 to 4,102 s each on 32 vCPUs (AMD EPYC, Intel Xeon).", "HSE06 single point, in our DFT code, 2 runs (65 atoms): 701 to 757 s each on 16 vCPUs (AMD EPYC).", "relaxations in r²SCAN and then in HSE06, in our DFT code (65 atoms): 810 s on 32 vCPUs (AMD EPYC)."]}